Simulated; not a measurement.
{"formula": "Mg5Ni6Sn", "space_group": "Cmmm", "property": "Mössbauer parameters", "of": {"nucleus": "119Sn"}, "method": {"name": "r²SCAN", "program": "dft", "known_error": "In our tests its isomer shifts missed 27 measured ones by 0.12 mm/s on average, and its splittings were typically a quarter off, and too large for tin(II)."}, "notes": ["The parameters are for atoms at rest. Velocities are for the γ ray of 23.87 keV. The splitting has the sign of eQVzz, for the excited level's tabulated quadrupole moment Q of −132 mb (Stone, IAEA, INDC(NDS)-0833, 2021).", "The hyperfine field rests on the calculated magnetic order, leaves out its orbital and dipolar parts, and isn't given as a value. At Sb in Pd₂MnSb it was 15% too large (Phys. Rev. C 13, OSTI 7362589).", "The isomer shift is against CaSnO₃ or SnO₂, from the density at the nucleus by a straight line that is fitted to the measured shifts of 27 sites. How well it ranks similar crystals hasn't been tested.", "Spin–orbit coupling is left out, which can move the gradients at and beside Sn. In our tests it moved some heavy elements' by next to nothing, and Bi's in Bi₂Se₃ by over half.", "The gradients are those of the magnetic state, whose order, uneven filling of the orbitals or slight distortion can give a site a gradient or an asymmetry that the structure's symmetry forbids."], "caution": "The crystal's structure or ground state is in some doubt; see the notes after the results.", "structure": {"cell": {"a": 4.287, "b": 12.868, "c": 6.075}, "sites": [["Mg", "2a", 0, 0, 0], ["Mg", "4i", 0, 0.3323, 0], ["Mg", "4j", 0, 0.3306, 0.5], ["Ni", "4l", 0, 0.5, 0.2517], ["Ni", "8n", 0, 0.1653, 0.2512], ["Sn", "2d", 0, 0, 0.5]], "relaxed_in": "r²SCAN", "starting_structure": "a calculated one from the Alexandria database"}, "values": {"sites": {"Sn": {"isomer_shift_mm_per_s": 1.34, "quadrupole_splitting_mm_per_s": -0.06, "Vzz_1e21_V_per_m2": 0.77, "asymmetry": 0.05, "Vzz_axis": "along c", "contact_hyperfine_field_T": null}}}, "ground_state": {"method": "r²SCAN", "program": "dft", "energy_above_hull_meV_per_atom": 54, "magnetic_order": "ferromagnetic", "kind_of_order_is_decided_in_this_method": false}, "notes_on_the_results": {"notes": ["At Sn, a coarser mesh of k-points changes the quadrupole splitting by 0.01 mm/s.", "At Sn the calculation gives a contact hyperfine field of +12.9 T, counted as positive along the crystal's net spin moment.", "By Löwdin's projections, Sn's valence shell holds 1.53 s and 3.65 p electrons, of which the p orbital along the axis of Vzz holds 1.20 electrons, and the two across it 1.23 each on average. These counts move charge from anions to cations, so they compare only between sites with like neighbours, and to about 0.03 electron. In our tests an imbalance of under 0.2 electron followed the gradient poorly. In a few test crystals an s electron was worth about +3.6 mm/s of shift, and a p electron −0.4.", "The remaining notes are on the crystal's structure and ground state.", "The magnetic order is undecided, since the lowest states are too close to rank with confidence. DFT often gives a metal weak moments that the real one lacks, so this one's may not be real."]}, "run_times": {"this_property": ["r²SCAN single point with electric field gradients, 2 runs (12 atoms, spin-polarised): 44 s (540 k-points) and 69 s (1,050 k-points) on 16 vCPUs (AMD EPYC).", "r²SCAN single point (12 atoms, 540 k-points, spin-polarised): 91 s on 16 vCPUs (Intel Xeon).", "Together these used 54 vCPU-minutes."]}}